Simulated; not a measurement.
{"formula": "NaNiO2", "space_group": "C2/m", "property": "the elastic constants, and the bulk, shear and Young's moduli, in a hybrid", "method": {"name": "small strains in a hybrid, starting from the crystal as relaxed in PBE0", "program": "dft", "run_in": "PBE0", "as_run": ["The DFT code strained the relaxed crystal in PBE0. Its stresses aren't corrected for its coarse k-mesh, since we make no such correction for a magnetic insulator."], "by_quantity": ["bulk modulus: PBE0, Hill's mean"], "in_general": "The crystal is strained slightly along each independent direction, in the hybrid that relaxed it and its own magnetic order. Each cell's atoms are relaxed on a coarse k-mesh, and r²SCAN's change of stress on a fine one corrects for that, except in a magnetic or correlated insulator, or where a strain nearly closes r²SCAN's gap. The moduli are Hill's means at 0 K. The DFT code relaxes the crystal and each strained cell's atoms, and gives the stresses. Our own scripts combine them and fit the constants."}, "notes": ["The DFT code strained the relaxed crystal in PBE0. Its stresses aren't corrected for its coarse k-mesh, since we make no such correction for a magnetic insulator."], "structure": {"cell": {"a": 5.342, "b": 2.805, "c": 5.591, "beta": 110.96}, "sites": [["Na", "2a", 0, 0, 0], ["Ni", "2d", 0, 0.5, 0.5], ["O", "4i", 0.2106, 0, 0.695]], "relaxed_in": "PBE0", "starting_structure": "a measured one from the Crystallography Open Database"}, "values": {"bulk_modulus_in_GPa": 128, "shear_modulus_in_GPa": 84, "Young's_modulus_in_GPa": 207}, "notes_on_the_results": {"notes": ["Elastic constants in GPa (atoms relaxed under strains of about 1%, x along a and y in the plane of a and b): C₁₁ = 214, C₁₂ = 72.7, C₁₃ = 54.7, C₂₂ = 372, C₂₃ = 67.9, C₃₃ = 223, C₄₄ = 68.6, C₅₅ = 69.8, C₆₆ = 95.4, C₁₅ = 4.3, C₂₅ = 20.9, C₃₅ = 11.0, C₄₆ = 20.8.", "A polycrystal, by Hill's mean: bulk modulus 128 GPa, shear modulus 83.9 GPa, Young's modulus 207 GPa, Poisson's ratio 0.23."]}, "run_times": {"this_calculation": ["PBE0 relaxation in a fixed cell for the elastic constants, 9 runs (16 atoms, 48 k-points, spin-polarised): from 39 s (4 steps) to 1.8 min (5 steps) on 16 vCPUs, summing to 9.0 min."]}}